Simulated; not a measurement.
{"formula": "Ge3Si13", "space_group": "P1", "property": "point defect", "of": {"defect": "C on Ge's site", "site": ["Ge", "1a", 0, 0, 0]}, "method": {"name": "r²SCAN supercell at one k-point, searched from several starting structures in PBEsol, corrected for its size, and set against HSE06's band edges", "program": "VASP 6.6.1, with our DFT code for the band edges and the permittivity, and pydefect 0.10.1 for the correction"}, "notes": ["An electron that might trap itself beside it wasn't sought. Only the nearest neighbours are listed, so longer bonds may be left out."], "structure": {"cell": {"a": 6.714, "b": 10.254, "c": 10.255, "alpha": 81.78, "beta": 70.9, "gamma": 83.74}, "sites": [["Ge", "1a", 0, 0, 0], ["Ge", "1a", 0.0008, 0.3736, 0.8759], ["Ge", "1a", 0.3724, 0.6059, 0.046], ["Ge", "1a", 0.5001, 0.8155, 0.062], ["Ge", "1a", 0.8728, 0.6735, 0.3581], ["Ge", "1a", 0.8739, 0.5506, 0.7305], ["Si", "1a", 0.0004, 0.2499, 0.2506], ["Si", "1a", -0.0003, 0.8787, 0.3754], ["Si", "1a", 0.0002, 0.755, 0.7478], ["Si", "1a", 0.0025, 0.498, 0.4966], ["Si", "1a", 0.3723, 0.8614, 0.2995], ["Si", "1a", 0.3725, 0.7369, 0.6708], ["Si", "1a", 0.3736, 0.1109, 0.5464], ["Si", "1a", 0.3746, 0.2329, 0.1717], ["Si", "1a", 0.3747, 0.4839, 0.4215], ["Si", "1a", 0.378, 0.9884, 0.9176], ["Si", "1a", 0.3794, 0.3597, 0.7941], ["Si", "1a", 0.4931, 0.6882, 0.4384], ["Si", "1a", 0.4962, 0.5636, 0.8082], ["Si", "1a", 0.499, 0.0631, 0.3134], ["Si", "1a", 0.5004, 0.1896, 0.9363], ["Si", "1a", 0.5008, 0.3127, 0.5613], ["Si", "1a", 0.5001, 0.4338, 0.1894], ["Si", "1a", 0.5002, 0.9393, 0.6854], ["Si", "1a", 0.8718, 0.1713, 0.857], ["Si", "1a", 0.8725, 0.0487, 0.2369], ["Si", "1a", 0.8722, 0.4203, 0.1126], ["Si", "1a", 0.8748, 0.2968, 0.4835], ["Si", "1a", 0.8739, 0.9249, 0.6084], ["Si", "1a", 0.8776, 0.7947, 0.982], ["Si", "1a", 0.9948, 0.6234, 0.1228], ["Si", "1a", 0.9994, 0.1264, 0.6239]], "relaxed_in": "r²SCAN", "starting_structure": "a calculated one from the Open Quantum Materials Database"}, "values": {"host_band_gap_eV": 1.1, "stable_charges": [0], "transition_levels": [], "formation_energy_with_fermi_level_at_valence_band_top_eV": {"0": 2.16}, "formation_energy_with_fermi_level_in_mid_gap_eV": 2.16, "growth_for_these_energies": {"favours_the_defect": "most", "chemical_potentials_from_elements_at_0_K_eV": {"C": -0.6, "Ge": 0.0}, "in_equilibrium_with": ["elemental Ge", "elemental Si", "solid SiC from the Materials Project"]}}, "ground_state": {"method": "r²SCAN", "program": "our DFT code", "energy_above_hull_meV_per_atom": 5, "magnetic_order": "none"}, "notes_on_the_results": {"notes": ["Charges from +2 to −2 were calculated, in a supercell of 64 atoms whose images lie 10.3 Å apart. There, at one mean-value k-point, away from Γ, VASP relaxed 17 defect structures with PBEsol, and then, with r²SCAN, the best at each charge that the defect held. A relaxation stops, often at its first step in the second functional, once it is predicted to gain under 4 meV more in the first or 8 meV in the second, and that gain is counted. One that runs out of steps may have up to 50 meV left. The size correction (after Kumagai and Oba) uses a static permittivity of 12.2. Of three sites it is on the one that is lowest at a charge of 0, by 0.12 and 0.20 eV in PBEsol. Its other charges were started only there, and on another site its levels may differ. Of the six sites that Ge has, only three were calculated.", "Aligned by the mean electrostatic potential, HSE06's valence-band top lies 0.24 eV below r²SCAN's, and its conduction-band bottom 0.10 eV above r²SCAN's, whose gap is 0.76 eV with the supercell's settings. Unless it is said below, a deep level stays put while those edges move, so its depth changes by that edge's shift.", "The defect is neutral at every Fermi level, with no level in the gap.", "At a charge of 0, it has 4 Si at 2.00 to 2.03 Å, where Ge had 4 Si at 2.40 Å.", "These energies put the crystal 5 meV per atom above its competing phases of other formulas, which is within the functional's error, so it is taken as level with them, which narrows the chemical potentials' range or fixes them.", "The remaining notes are on the crystal's structure and ground state.", "At its size, the gap in r²SCAN is typically 20 to 40% too narrow, by our tests, and can be under half the real one."], "on_the_method": {"known_error": "This sort of defect wasn't checked systematically, but donors' levels deeper than 0.1 eV were 0.4 eV from measured ones on average, and anion vacancies' 0.6 eV; formation energies were 0.5 eV off for Schottky and Frenkel pairs, nearly all in halides, and a like calculation of neutral oxygen vacancies was 0.8 eV off."}}, "run_times": {"this_property": ["Our DFT code, r²SCAN single point (32 atoms, 18 k-points): 2.0 min on 4 vCPUs (AMD EPYC 7R43).", "Our DFT code, HSE06 single point with band energies (32 atoms, 18 k-points, bands at 7 k-points): 9.7 min on 32 vCPUs (AMD EPYC).", "Our DFT code, r²SCAN single point with band energies (32 atoms, 40 k-points, bands at 4 k-points): 44 s on 4 vCPUs (AMD EPYC 9R45).", "Our DFT code, r²SCAN DFPT Γ-point phonons, permittivity and Born charges with their ground state (32 atoms, 40 k-points, 105-point k-mesh for the density and further k-points of its own for the field's response): 8.2 min on 16 vCPUs (AMD EPYC).", "pydefect, finite-size charge corrections, 12 runs: 2 to 3 s each on 4 vCPUs, summing to 27 s.", "Its runs, timed or not, include those on the perfect crystal, and any on an element, but not those behind its hull of competing phases."]}}